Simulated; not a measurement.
{"formula": "CoSb3(PO4)6", "space_group": "P1", "property": "band gap", "method": {"name": "HSE06, without phonons or spin–orbit coupling, but for the values that name the coupling", "program": "dft", "known_error": "In our tests on 44 magnetic insulators of 3d metals, HSE06 missed the measured gap, mostly an edge of absorption, by 0.7 eV on average, and was usually too wide."}, "notes": ["Excitations within a partly filled d shell can absorb light far below this gap.", "That is with the moments along c, and is only an estimate, since a magnet's band edges may be other states in the two methods.", "Coordinates of k are in the reciprocal axes of the conventional cell.", "The remaining notes are on the crystal's structure and ground state.", "r²SCAN+U can choose the wrong magnetic order, or give one to a crystal that really has none.", "With a U, an order of the d orbitals can distort a crystal far more than it really does."], "caution": "The crystal's structure or ground state is in some doubt; see the notes after the results.", "values": {"band_gap_eV": 3.48, "gap_type": "direct", "valence_top_at": "zone-boundary point k = (0.5, 0.5, 0)", "conduction_bottom_at": "zone-boundary point k = (0.5, 0.5, 0)", "least_direct_gap_eV": 3.48, "band_gap_with_spin_orbit_eV": 3.46, "sizes_of_the_largest_moments_within_atomic_spheres_μB": {"Co": 3.19, "O": 0.1}}, "structure": {"cell": {"a": 8.265, "b": 8.278, "c": 8.822, "alpha": 62.26, "beta": 62.41, "gamma": 60.1}, "sites": [["Co", "1a", 0, 0, 0], ["Sb", "1a", 0.2821, 0.2871, 0.1467], ["Sb", "1a", 0.4911, 0.4931, 0.5239], ["Sb", "1a", 0.7901, 0.7913, 0.6279], ["P", "1a", 0.1003, 0.3912, 0.8227], ["P", "1a", 0.1744, 0.8962, 0.3225], ["P", "1a", 0.39, 0.6865, 0.8244], ["P", "1a", 0.6044, 0.1767, 0.3237], ["P", "1a", 0.6834, 0.1034, 0.8255], ["P", "1a", 0.8945, 0.6049, 0.3224], ["O", "1a", 0.014, 0.2609, 0.8416], ["O", "1a", 0.0294, 0.3946, 0.3133], ["O", "1a", 0.1266, 0.3526, 0.0006], ["O", "1a", 0.1456, 0.9428, 0.1495], ["O", "1a", 0.2594, 0.885, 0.8424], ["O", "1a", 0.2615, 0.0317, 0.3073], ["O", "1a", 0.3027, 0.3602, 0.6757], ["O", "1a", 0.3185, 0.6826, 0.3728], ["O", "1a", 0.3521, 0.5205, 0.0003], ["O", "1a", 0.36, 0.6647, 0.6743], ["O", "1a", 0.3951, 0.2624, 0.3115], ["O", "1a", 0.5176, 0.1308, 0.0005], ["O", "1a", 0.6089, 0.6504, 0.7783], ["O", "1a", 0.6135, 0.982, 0.481], ["O", "1a", 0.6231, 0.3218, 0.374], ["O", "1a", 0.6531, 0.9644, 0.7778], ["O", "1a", 0.6638, 0.3028, 0.6756], ["O", "1a", 0.6802, 0.6245, 0.3726], ["O", "1a", 0.7565, 0.1493, 0.1517], ["O", "1a", 0.8808, 0.0187, 0.8486], ["O", "1a", 0.923, 0.6176, 0.4785], ["O", "1a", 0.9442, 0.7533, 0.1486], ["O", "1a", 0.967, 0.6109, 0.7743], ["O", "1a", 0.979, 0.9266, 0.4774]], "relaxed_in": "r²SCAN+U (U = 2.3 eV on Co)", "starting_structure": "a calculated one from the Alexandria database"}, "ground_state": {"method": "r²SCAN+U", "program": "dft", "energy_above_hull_meV_per_atom": 0, "band_gap_eV": 2.08, "band_gap_with_spin_orbit_eV": 2.06, "magnetic_order": "ferromagnetic", "kind_of_order_is_decided_in_this_method": false}, "notes_on_the_results": {"notes": ["Both edges belong to the minority spin.", "The gap with spin–orbit coupling is HSE06's, less the 0.02 eV that the coupling takes from the gap in r²SCAN+U on this structure.", "The remaining notes are on the crystal's structure and ground state.", "The crystal's structure is within 0.1 Å of space group R3.", "The crystal's relaxation began in space group R3 with 34 atoms in the primitive cell, and didn't keep that symmetry.", "The magnetic order is undecided, since the lowest states are too close to rank with confidence. The spins lie 8.3 Å or more apart and hardly couple, so they would be paramagnetic at all but the lowest temperatures."]}, "run_times": {"this_property": ["HSE06 single point with band energies (34 atoms, 3×3×3 k-mesh, bands at 9 k-points, spin-polarised): 2.3 min on 32 vCPUs (AMD EPYC)."]}}